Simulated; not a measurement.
{"formula": "Pd2PtAu6", "space_group": "C2/m", "property": "Mössbauer parameters", "of": {"nucleus": "197Au"}, "method": {"name": "r²SCAN", "program": "dft", "known_error": "Those of linear gold(I) were 11 to 38% too small, and those of square-planar gold(III) up to 1.9 mm/s off, most of all where the measured one is near zero."}, "notes": ["Spin–orbit coupling is left out, which can move the gradients at and beside Pt and Au. In our tests it moved some heavy elements' by next to nothing, and Bi's in Bi₂Se₃ by over half.", "Where the asymmetry is near 1, the signs and Vzz's axis say little."], "values": {"sites": {"Au1": {"isomer_shift_mm_per_s": null, "quadrupole_splitting_mm_per_s": -0.32, "Vzz_1e21_V_per_m2": -2.8, "asymmetry": 0.73, "Vzz_axis": "at 26° to its shortest bond (to Au)"}, "Au2": {"isomer_shift_mm_per_s": null, "quadrupole_splitting_mm_per_s": -0.32, "Vzz_1e21_V_per_m2": -2.67, "asymmetry": 0.96, "Vzz_axis": "towards a neighbouring Au"}, "Au3": {"isomer_shift_mm_per_s": null, "quadrupole_splitting_mm_per_s": -0.52, "Vzz_1e21_V_per_m2": -4.85, "asymmetry": 0.13, "Vzz_axis": "along its bonds to Pd and Pt"}}}, "structure": {"cell": {"a": 7.532, "b": 4.833, "c": 8.42, "beta": 99.22}, "sites": [["Pd", "4i", 0.3332, 0, 0.5561], ["Pt", "2a", 0, 0, 0], ["Au", "4i", 0.0009, 0, 0.3366], ["Au", "4i", 0.3331, 0, 0.8894], ["Au", "4i", 0.3331, 0, 0.227]], "relaxed_in": "r²SCAN", "starting_structure": "a calculated one from the Alexandria database"}, "ground_state": {"method": "r²SCAN", "program": "dft", "energy_above_hull_meV_per_atom": 61, "magnetic_order": "none"}, "notes_on_the_results": {"notes": ["The parameters are for atoms at rest. Velocities are for the γ ray of 77.3 keV. The splitting has the sign of eQVzz, for the ground level's tabulated quadrupole moment Q of +547 mb (Stone, IAEA, INDC(NDS)-0833, 2021). A site's number counts its element's sites in the structure's order.", "At Au1 the isomer shift comes out as +0.24 mm/s.", "At Au2 the isomer shift comes out as −0.17 mm/s.", "At Au3 the isomer shift comes out as −0.27 mm/s.", "By Löwdin's projections in the DFT code, Au1's d orbitals hold 9.74 electrons, and dxy + dx²−y² − (dxz + dyz)/2 − dz² is +0.02, with z along the axis of Vzz; Au2's d orbitals hold 9.73 electrons, and dxy + dx²−y² − (dxz + dyz)/2 − dz² is +0.01, with z along the axis of Vzz; Au3's d orbitals hold 9.75 electrons, and dxy + dx²−y² − (dxz + dyz)/2 − dz² is +0.02, with z along the axis of Vzz. These counts move charge from anions to cations, so they compare only between sites with like neighbours, and to about 0.03 electron. A positive imbalance makes Vzz more positive, but uneven p orbitals, which aren't counted, often outweigh it.", "The isomer shift is against a source in Pt, from the density at the nucleus by a straight line that is fitted to the measured shifts of 12 sites. It misses those by nearly a fifth of their range, so the shift isn't given as a value."]}, "run_times": {"this_property": ["r²SCAN single point with electric field gradients (9 atoms, 2,592 k-points): 86 s on 16 vCPUs (Intel Xeon).", "r²SCAN single point with electric field gradients on a coarser k-mesh as a check (9 atoms, 1,176 k-points): 1.8 min on 4 vCPUs (Intel Xeon).", "r²SCAN single point (9 atoms, 605 k-points): 11 s on 16 vCPUs (AMD EPYC).", "Together these used 33 vCPU-minutes."]}}